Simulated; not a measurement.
{"formula": "CdS", "space_group": "F-43m", "property": "relaxed structure and ground state", "method": {"name": "MS2", "program": "VASP 6.6.1", "in_general": "The crystal is relaxed with density functional theory in VASP, a plane-wave PAW code, using MS2, a meta-GGA functional, with spin. DFT starts from a learned potential's guess (PET-MAD or PET-OMat) where that lies near the starting structure, and from the starting structure too where the guess goes far. A few collinear magnetic orders are tried wherever a moment survives, and the relaxation keeps the starting symmetry unless such an order lowers it. All this is at 0 K, for perfectly ordered crystals, without zero-point energy, spin–orbit coupling, a Hubbard U or long-range dispersion forces. VASP gives the energies, forces and stresses, and our own optimiser moves the atoms and the cell, with the stress corrected for the finite cutoff. In our tests, runs on one structure settled in states up to 0.17 eV per atom apart, and volumes were up to 8% too small."}, "values": {"volume_Å3_per_atom": 25.25, "density_g_per_cm3": 4.75, "formation_energy_eV_per_atom": -0.64, "band_gap_eV": 1.43, "least_direct_gap_eV": 1.43, "magnetic_order": "none"}, "structure": {"cell": {"a": 5.867}, "sites": [["Cd", "4a", 0, 0, 0], ["S", "4c", 0.25, 0.25, 0.25]], "relaxed_in": "MS2", "starting_structure": "a measured one from the Crystallography Open Database", "before_relaxation": {"space_group": "F-43m", "cell": {"a": 5.81}, "sites": [["Cd", "4a", 0, 0, 0], ["S", "4c", 0.25, 0.25, 0.25]]}}, "measured": ["Measured at an unlisted temperature: a = 5.810 Å (Angewandte Chemie (German Edition) 46, 538, 1933; COD 1011251). Cells that old were often given in kX units, and so may be 0.2% too short. The relaxed volume is 3.0% larger."], "notes_on_the_results": {"notes": ["Relaxed CdS: space group F-43m, 2 atoms in the primitive cell, 25.25 Å³ per atom, 4.75 g/cm³", "Neighbours: Cd has 4 S at 2.54 Å [CdS₄ tetrahedron]. S has 4 Cd at 2.54 Å.", "Formation energy: −0.640 eV per atom, from hcp Cd (space group P6_3/mmc) and orthorhombic S₈ (space group Fddd).", "Magnetism: no moments survive from a start with parallel spins.", "Band gap (MS2): 1.43 eV, direct, at Γ."]}, "run_times": {"this_calculation": ["VASP, MS2 single point, 2 runs (2 atoms): 20 s (7×7×7 k-mesh) and 23 s (5×5×5 k-mesh, spin-polarised, light settings) on 4 vCPUs (Intel Xeon).", "The learned potential PET-OMat, finite-difference Hessian to precondition DFT's relaxation (2 atoms): 8 s on 4 vCPUs (AMD EPYC).", "VASP, MS2 relaxation (2 atoms, 5×5×5 k-mesh, 3 steps): 46 s on 4 vCPUs (AMD EPYC).", "VASP, MS2 single point with band energies (2 atoms, 6×6×6 k-mesh, bands at 47 k-points): 63 s on 4 vCPUs (Intel Xeon).", "Together these used 11 vCPU-minutes."]}}